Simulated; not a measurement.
{"series": "A free film of brookite (Pbca) TiO2 with (100) faces, at its crystal's own lattice, bare", "what_changes": "the thickness", "about": "These values are gathered from the members' own records, and the series may have further members that aren't given here. A pair of members is compared in the methods that have both. The methods disagree on it if two put it in opposite orders, each by more than any stated margin, and it's otherwise too close to tell if one is within that margin. Signs are counted likewise. A percentage is null where the mean size is within the margin. Agreement between methods doesn't show that they're right.", "quantities": [{"quantity": "the mean surface energy of its two faces, in J/m²", "methods_and_checks": ["Single points, in VASP unless another code is named, on r²SCAN+rVV10 structures that the learned potential PET-MAD searched, at 0 K with static nuclei. One-shot HSE06 is HSE06's energy and levels on r²SCAN+rVV10's orbitals, without self-consistency. r²SCAN+rVV10's bare surface energies, as means over Wulff shapes, against 17 measured on oxides, nearly all by calorimetry on powders: 28% off on average (our mark is 25%), and 7 are too large in size; the changes between them are 79% off (mark 50%), and 37 of 49 go the right way. This missed our marks. The measurements disagree too: monoclinic ZrO2 has 3.45 J/m² by its heat of solution (Radha et al., 2009), and 1.93 by that of adsorbing water (Drazin and Castro, 2015). r²SCAN+rVV10's shifts of the outer atoms, against 18 from diffraction on TiO2, Al2O3, MgO and ZnO: 64% off on average (our mark is 40%), and 12 are too large in size; 16 of 18 have the right sign. This missed our marks. A search with twice the effort, from another seed, found a lower form, by over 0.02 J/m², in 0 of 40 bare films that keep their phase. The largest gain was 0.00 J/m², or 0% of their mean surface energy. The records give the forms so found, but a film with no such start may have missed as much."], "members": [{"member": "2 layers", "note": "It has left its phase, as it was cut."}, {"member": "3 layers", "note": "Its cut leaves two unlike faces.", "r²SCAN+rVV10": 1.35, "r²SCAN": 1.136, "PBEsol": 0.991, "LDA": 1.199, "one-shot HSE06": 0.966, "HSE06": 0.976}, {"member": "5 layers", "note": "Its cut leaves two unlike faces.", "r²SCAN+rVV10": 1.393, "r²SCAN": 1.175, "PBEsol": 1.029, "LDA": 1.234, "one-shot HSE06": 1.006, "HSE06": 1.016}, {"member": "6 layers", "r²SCAN+rVV10": 1.373, "r²SCAN": 1.153, "PBEsol": 1.009, "LDA": 1.21, "one-shot HSE06": 0.974, "HSE06": 0.983}, {"member": "8 layers", "r²SCAN+rVV10": 1.374, "r²SCAN": 1.154, "PBEsol": 1.01, "LDA": 1.207, "one-shot HSE06": 0.974, "HSE06": 0.984}, {"member": "10 layers", "r²SCAN+rVV10": 1.374, "r²SCAN": 1.154, "PBEsol": 1.009, "LDA": 1.208, "one-shot HSE06": 0.974}], "agreement": {"margin": 0.02, "all methods": {"on_each_member's_sign": {"agree": 5, "disagree": 0}, "on_each_pair's_order": {"agree": 1, "disagree": 0, "too_close_to_tell": 9}}, "r²SCAN against r²SCAN+rVV10": {"on_each_member's_sign": {"agree": 5, "disagree": 0}, "on_each_pair's_order": {"agree": 1, "disagree": 0, "too_close_to_tell": 9}, "mean_difference": -0.218, "mean_absolute_difference_as_percent_of_the_mean_size": 15.9, "mean_absolute_difference_in_changes_between_members_as_percent_of_their_mean_size": null}, "PBEsol against r²SCAN+rVV10": {"on_each_member's_sign": {"agree": 5, "disagree": 0}, "on_each_pair's_order": {"agree": 1, "disagree": 0, "too_close_to_tell": 9}, "mean_difference": -0.363, "mean_absolute_difference_as_percent_of_the_mean_size": 26.5, "mean_absolute_difference_in_changes_between_members_as_percent_of_their_mean_size": null}, "LDA against r²SCAN+rVV10": {"on_each_member's_sign": {"agree": 5, "disagree": 0}, "on_each_pair's_order": {"agree": 1, "disagree": 0, "too_close_to_tell": 9}, "mean_difference": -0.161, "mean_absolute_difference_as_percent_of_the_mean_size": 11.7, "mean_absolute_difference_in_changes_between_members_as_percent_of_their_mean_size": null}, "one-shot HSE06 against r²SCAN+rVV10": {"on_each_member's_sign": {"agree": 5, "disagree": 0}, "on_each_pair's_order": {"agree": 1, "disagree": 0, "too_close_to_tell": 9}, "mean_difference": -0.394, "mean_absolute_difference_as_percent_of_the_mean_size": 28.7, "mean_absolute_difference_in_changes_between_members_as_percent_of_their_mean_size": null}, "HSE06 against r²SCAN+rVV10": {"on_each_member's_sign": {"agree": 4, "disagree": 0}, "on_each_pair's_order": {"agree": 1, "disagree": 0, "too_close_to_tell": 5}, "mean_difference": -0.383, "mean_absolute_difference_as_percent_of_the_mean_size": 27.9, "mean_absolute_difference_in_changes_between_members_as_percent_of_their_mean_size": 46.9}}}, {"quantity": "the film's energy over the compound's usual crystal, in meV per cation", "methods_and_checks": ["Single points, in VASP unless another code is named, on r²SCAN+rVV10 structures that the learned potential PET-MAD searched, at 0 K with static nuclei. One-shot HSE06 is HSE06's energy and levels on r²SCAN+rVV10's orbitals, without self-consistency. r²SCAN+rVV10's bare surface energies, as means over Wulff shapes, against 17 measured on oxides, nearly all by calorimetry on powders: 28% off on average (our mark is 25%), and 7 are too large in size; the changes between them are 79% off (mark 50%), and 37 of 49 go the right way. This missed our marks. The measurements disagree too: monoclinic ZrO2 has 3.45 J/m² by its heat of solution (Radha et al., 2009), and 1.93 by that of adsorbing water (Drazin and Castro, 2015). r²SCAN+rVV10's shifts of the outer atoms, against 18 from diffraction on TiO2, Al2O3, MgO and ZnO: 64% off on average (our mark is 40%), and 12 are too large in size; 16 of 18 have the right sign. This missed our marks. A search with twice the effort, from another seed, found a lower form, by over 0.02 J/m², in 0 of 40 bare films that keep their phase. The largest gain was 0.00 J/m², or 0% of their mean surface energy. The records give the forms so found, but a film with no such start may have missed as much."], "members": [{"member": "2 layers", "note": "It has left its phase, as it was cut.", "r²SCAN+rVV10": 856.2, "r²SCAN": 672.0, "PBEsol": 561.7, "LDA": 766.9, "one-shot HSE06": 517.0, "HSE06": 526.8}, {"member": "3 layers", "note": "Its cut leaves two unlike faces.", "r²SCAN+rVV10": 766.9, "r²SCAN": 630.3, "PBEsol": 532.9, "LDA": 663.6, "one-shot HSE06": 517.6, "HSE06": 524.3}, {"member": "5 layers", "note": "Its cut leaves two unlike faces.", "r²SCAN+rVV10": 469.1, "r²SCAN": 380.0, "PBEsol": 316.0, "LDA": 397.8, "one-shot HSE06": 307.4, "HSE06": 311.8}, {"member": "6 layers", "r²SCAN+rVV10": 382.3, "r²SCAN": 305.6, "PBEsol": 250.6, "LDA": 319.1, "one-shot HSE06": 239.7, "HSE06": 243.5}, {"member": "8 layers", "r²SCAN+rVV10": 283.0, "r²SCAN": 222.2, "PBEsol": 177.7, "LDA": 230.9, "one-shot HSE06": 169.2, "HSE06": 172.4}, {"member": "10 layers", "r²SCAN+rVV10": 223.4, "r²SCAN": 172.0, "PBEsol": 133.7, "LDA": 178.6, "one-shot HSE06": 126.8}], "agreement": {"margin": 3.0, "all methods": {"on_each_member's_sign": {"agree": 6, "disagree": 0}, "on_each_pair's_order": {"agree": 14, "disagree": 0, "too_close_to_tell": 1}}, "r²SCAN against r²SCAN+rVV10": {"on_each_member's_sign": {"agree": 6, "disagree": 0}, "on_each_pair's_order": {"agree": 15, "disagree": 0}, "mean_difference": -99.8, "mean_absolute_difference_as_percent_of_the_mean_size": 20.1, "mean_absolute_difference_in_changes_between_members_as_percent_of_their_mean_size": 19.2}, "PBEsol against r²SCAN+rVV10": {"on_each_member's_sign": {"agree": 6, "disagree": 0}, "on_each_pair's_order": {"agree": 15, "disagree": 0}, "mean_difference": -168.0, "mean_absolute_difference_as_percent_of_the_mean_size": 33.8, "mean_absolute_difference_in_changes_between_members_as_percent_of_their_mean_size": 30.4}, "LDA against r²SCAN+rVV10": {"on_each_member's_sign": {"agree": 6, "disagree": 0}, "on_each_pair's_order": {"agree": 15, "disagree": 0}, "mean_difference": -70.7, "mean_absolute_difference_as_percent_of_the_mean_size": 14.2, "mean_absolute_difference_in_changes_between_members_as_percent_of_their_mean_size": 8.8}, "one-shot HSE06 against r²SCAN+rVV10": {"on_each_member's_sign": {"agree": 6, "disagree": 0}, "on_each_pair's_order": {"agree": 14, "disagree": 0, "too_close_to_tell": 1}, "mean_difference": -184.0, "mean_absolute_difference_as_percent_of_the_mean_size": 37.0, "mean_absolute_difference_in_changes_between_members_as_percent_of_their_mean_size": 34.8}, "HSE06 against r²SCAN+rVV10": {"on_each_member's_sign": {"agree": 5, "disagree": 0}, "on_each_pair's_order": {"agree": 9, "disagree": 0, "too_close_to_tell": 1}, "mean_difference": -196.0, "mean_absolute_difference_as_percent_of_the_mean_size": 35.5, "mean_absolute_difference_in_changes_between_members_as_percent_of_their_mean_size": 35.4}}}, {"quantity": "the film's gap, in eV", "methods_and_checks": ["Single points, in VASP unless another code is named, on r²SCAN+rVV10 structures that the learned potential PET-MAD searched, at 0 K with static nuclei. One-shot HSE06 is HSE06's energy and levels on r²SCAN+rVV10's orbitals, without self-consistency. The crystals' ionisation energies in HSE06, one-shot or self-consistent, against 9 from photoemission on oxides and GaN: 7% off on average (our mark is 10%), and 3 are too large in size; the changes between them are 71% off (mark 50%), and 24 of 27 go the right way. This missed our marks. A search with twice the effort, from another seed, found a lower form, by over 0.02 J/m², in 0 of 40 bare films that keep their phase. The largest gain was 0.00 J/m², or 0% of their mean surface energy. The records give the forms so found, but a film with no such start may have missed as much. One-shot gaps are wider than self-consistent ones by 10% in TiO2, 32% in CeO2, and within 5% of them in our other compounds that had both."], "members": [{"member": "2 layers", "note": "It has left its phase, as it was cut.", "r²SCAN+rVV10": 3.95, "one-shot HSE06": 5.55, "HSE06": 5.18}, {"member": "3 layers", "note": "Its cut leaves two unlike faces.", "r²SCAN+rVV10": 3.18, "one-shot HSE06": 4.73, "HSE06": 4.36}, {"member": "5 layers", "note": "Its cut leaves two unlike faces.", "r²SCAN+rVV10": 2.69, "one-shot HSE06": 4.23, "HSE06": 3.84}, {"member": "6 layers", "r²SCAN+rVV10": 2.72, "one-shot HSE06": 4.27, "HSE06": 3.88}, {"member": "8 layers", "r²SCAN+rVV10": 2.7, "one-shot HSE06": 4.23, "HSE06": 3.85}, {"member": "10 layers", "r²SCAN+rVV10": 2.69, "one-shot HSE06": 4.23}], "agreement": {"margin": 0.05, "all methods": {"on_each_member's_sign": {"agree": 6, "disagree": 0}, "on_each_pair's_order": {"agree": 9, "disagree": 0, "too_close_to_tell": 6}}, "one-shot HSE06 against r²SCAN+rVV10": {"on_each_member's_sign": {"agree": 6, "disagree": 0}, "on_each_pair's_order": {"agree": 9, "disagree": 0, "too_close_to_tell": 6}, "mean_difference": 1.55, "mean_absolute_difference_as_percent_of_the_mean_size": 51.9, "mean_absolute_difference_in_changes_between_members_as_percent_of_their_mean_size": 5.0}, "HSE06 against r²SCAN+rVV10": {"on_each_member's_sign": {"agree": 5, "disagree": 0}, "on_each_pair's_order": {"agree": 7, "disagree": 0, "too_close_to_tell": 3}, "mean_difference": 1.17, "mean_absolute_difference_as_percent_of_the_mean_size": 38.5, "mean_absolute_difference_in_changes_between_members_as_percent_of_their_mean_size": 6.3}}}, {"quantity": "the crystal's ionisation energy through the film's faces, as their mean, in eV", "methods_and_checks": ["Single points, in VASP unless another code is named, on r²SCAN+rVV10 structures that the learned potential PET-MAD searched, at 0 K with static nuclei. One-shot HSE06 is HSE06's energy and levels on r²SCAN+rVV10's orbitals, without self-consistency. The crystals' ionisation energies in HSE06, one-shot or self-consistent, against 9 from photoemission on oxides and GaN: 7% off on average (our mark is 10%), and 3 are too large in size; the changes between them are 71% off (mark 50%), and 24 of 27 go the right way. This missed our marks. A search with twice the effort, from another seed, found a lower form, by over 0.02 J/m², in 0 of 40 bare films that keep their phase. The largest gain was 0.00 J/m², or 0% of their mean surface energy. The records give the forms so found, but a film with no such start may have missed as much. One-shot gaps are wider than self-consistent ones by 10% in TiO2, 32% in CeO2, and within 5% of them in our other compounds that had both."], "members": [{"member": "2 layers", "note": "It has left its phase, as it was cut."}, {"member": "3 layers", "note": "Its cut leaves two unlike faces.", "r²SCAN+rVV10": 8.11, "one-shot HSE06": 8.81, "HSE06": 8.87}, {"member": "5 layers", "note": "Its cut leaves two unlike faces.", "r²SCAN+rVV10": 8.11, "one-shot HSE06": 8.82, "HSE06": 8.89}, {"member": "6 layers", "r²SCAN+rVV10": 8.01, "one-shot HSE06": 8.72, "HSE06": 8.78}, {"member": "8 layers", "r²SCAN+rVV10": 7.99, "one-shot HSE06": 8.7, "HSE06": 8.75}, {"member": "10 layers", "r²SCAN+rVV10": 7.98, "one-shot HSE06": 8.69}], "agreement": {"margin": 0.05, "all methods": {"on_each_member's_sign": {"agree": 5, "disagree": 0}, "on_each_pair's_order": {"agree": 6, "disagree": 0, "too_close_to_tell": 4}}, "one-shot HSE06 against r²SCAN+rVV10": {"on_each_member's_sign": {"agree": 5, "disagree": 0}, "on_each_pair's_order": {"agree": 6, "disagree": 0, "too_close_to_tell": 4}, "mean_difference": 0.708, "mean_absolute_difference_as_percent_of_the_mean_size": 8.8, "mean_absolute_difference_in_changes_between_members_as_percent_of_their_mean_size": 5.3}, "HSE06 against r²SCAN+rVV10": {"on_each_member's_sign": {"agree": 4, "disagree": 0}, "on_each_pair's_order": {"agree": 4, "disagree": 0, "too_close_to_tell": 2}, "mean_difference": 0.768, "mean_absolute_difference_as_percent_of_the_mean_size": 9.5, "mean_absolute_difference_in_changes_between_members_as_percent_of_their_mean_size": 15.2}}}, {"quantity": "the mean surface stress, in N/m", "methods_and_checks": ["Single points, in VASP unless another code is named, on r²SCAN+rVV10 structures that the learned potential PET-MAD searched, at 0 K with static nuclei. One-shot HSE06 is HSE06's energy and levels on r²SCAN+rVV10's orbitals, without self-consistency. It hasn't been checked against measurements. A search with twice the effort, from another seed, found a lower form, by over 0.02 J/m², in 0 of 40 bare films that keep their phase. The largest gain was 0.00 J/m², or 0% of their mean surface energy. The records give the forms so found, but a film with no such start may have missed as much."], "members": [{"member": "2 layers", "note": "It has left its phase, as it was cut."}, {"member": "3 layers", "note": "Its cut leaves two unlike faces.", "r²SCAN+rVV10": -2.54}, {"member": "5 layers", "note": "Its cut leaves two unlike faces.", "r²SCAN+rVV10": -2.47}, {"member": "6 layers", "r²SCAN+rVV10": -2.82}, {"member": "8 layers", "r²SCAN+rVV10": -2.91}, {"member": "10 layers", "r²SCAN+rVV10": -2.84}]}]}